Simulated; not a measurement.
{"formula": "K8Sb2Po", "space_group": "Immm", "property": "electric field gradients and quadrupole couplings", "method": {"name": "r²SCAN+rVV10", "program": "dft", "known_error": "In our tests on 74 crystals, 83 quadrupole couplings of various elements lay typically 10% from the measured ones, and within 25% four times in five, though small ones can be far off."}, "notes": ["The gradients are for atoms at rest. Vzz is the tensor's principal value of largest size. A coupling is the size of eQVzz/h, for the isotope's tabulated quadrupole moment Q (Stone, IAEA, INDC(NDS)-0833, 2021). A site's number counts its element's sites in the structure's order.", "Spin–orbit coupling is left out, which can move the gradients at and beside Sb and Po. In our tests it moved some heavy elements' by next to nothing, and Bi's in Bi₂Se₃ by over half.", "We haven't compared a gradient at Po with measurement, so the known error doesn't cover it.", "The remaining notes are on the crystal's structure and ground state.", "Rough estimates, from structures that learned potentials relaxed, put some other structures of this formula higher, and DFT didn't calculate them.", "Nearly all the compounds of Po from which the hull is built are copies of like elements' compounds, so a missing competing phase is likelier than usual.", "Without spin–orbit coupling, a narrow gap in r²SCAN+rVV10 of a compound of Sb, Te, Hg or Tl can be too wide as well as too narrow."], "values": {"sites": {"K1": {"Vzz_1e21_V_per_m2": -1.73, "asymmetry": 0.14, "isotope": "39K", "quadrupole_coupling_size_MHz": 2.52, "highest_NQR_line_MHz": 1.26}, "K2": {"Vzz_1e21_V_per_m2": -0.69, "asymmetry": 0.77, "isotope": "39K", "quadrupole_coupling_size_MHz": 1.01, "highest_NQR_line_MHz": 0.554}, "K3": {"Vzz_1e21_V_per_m2": 0.86, "asymmetry": 0.69, "isotope": "39K", "quadrupole_coupling_size_MHz": 1.26, "highest_NQR_line_MHz": 0.676}, "Sb": {"Vzz_1e21_V_per_m2": -5.55, "asymmetry": 0.17, "Vzz_axis": "along a", "isotope": "121Sb", "quadrupole_coupling_size_MHz": 72.9, "highest_NQR_line_MHz": 21.7}, "Po": {"Vzz_1e21_V_per_m2": 19.3, "asymmetry": 0.2}}}, "structure": {"cell": {"a": 5.871, "b": 8.445, "c": 17.678}, "sites": [["K", "4g", 0, 0.286, 0], ["K", "4i", 0, 0, 0.1777], ["K", "8l", 0, 0.2317, 0.3437], ["Sb", "4j", 0.5, 0, 0.3196], ["Po", "2b", 0, 0.5, 0.5]], "relaxed_in": "r²SCAN+rVV10", "starting_structure": "a guess, made by putting other elements into another crystal's structure, with its cell estimated from like compounds, by learned potentials and a fit to DFT's volumes"}, "ground_state": {"method": "r²SCAN+rVV10", "program": "dft", "energy_above_hull_meV_per_atom": 0, "magnetic_order": "none"}, "notes_on_the_results": {"notes": ["By Löwdin's projections, Sb's p orbital along the axis of Vzz holds 1.63 electrons, and the two across it 1.59 each on average. These counts move charge from anions to cations, so they compare only between sites with like neighbours, and to about 0.03 electron. In our tests an imbalance of under 0.2 electron followed the gradient poorly."]}, "run_times": {"this_property": ["r²SCAN+rVV10 single point with electric field gradients (11 atoms, 120 k-points): 46 s on 4 vCPUs (Intel Xeon).", "r²SCAN+rVV10 single point (11 atoms, 120 k-points): 58 s on 4 vCPUs (Intel Xeon).", "Together these used 6.9 vCPU-minutes."]}}